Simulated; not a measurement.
{"formula": "IrPdB", "space_group": "P2_1/m", "property": "Mössbauer parameters", "of": {"nucleus": "193Ir"}, "method": {"name": "r²SCAN", "program": "dft", "known_error": "These runs use's own PAW data, which differ from the ground state's."}, "notes": ["Spin–orbit coupling is left out, which can move the gradients at and beside Ir. In our tests it moved some heavy elements' by next to nothing, and Bi's in Bi₂Se₃ by over half."], "values": {"sites": {"Ir": {"isomer_shift_mm_per_s": -0.1, "quadrupole_splitting_mm_per_s": -3.95, "Vzz_1e21_V_per_m2": -25.1, "asymmetry": 0.35, "Vzz_axis": "at 85° to its shortest bond (to B)"}}}, "structure": {"cell": {"a": 4.074, "b": 3.6, "c": 5.501, "beta": 111.14}, "sites": [["Ir", "2e", 0.2352, 0.25, 0.4659], ["Pd", "2e", 0.231, 0.25, 0.9549], ["B", "2e", 0.6658, 0.25, 0.313]], "relaxed_in": "r²SCAN", "starting_structure": "a calculated one from the Alexandria database"}, "ground_state": {"method": "r²SCAN", "program": "dft", "energy_above_hull_meV_per_atom": 29, "magnetic_order": "none"}, "notes_on_the_results": {"notes": ["The parameters are for atoms at rest. Velocities are for the γ ray of 73 keV. The splitting has the sign of eQVzz, for the ground level's tabulated quadrupole moment Q of +751 mb (Stone, IAEA, INDC(NDS)-0833, 2021).", "By Löwdin's projections in the DFT code, Ir's d orbitals hold 7.85 electrons, and dxy + dx²−y² − (dxz + dyz)/2 − dz² is +0.04, with z along the axis of Vzz. These counts move charge from anions to cations, so they compare only between sites with like neighbours, and to about 0.03 electron. A positive imbalance makes Vzz more positive, but uneven p orbitals, which aren't counted, often outweigh it.", "The isomer shift is against Ir metal, from the density at the nucleus by a straight line that is fitted to the measured shifts of 7 sites. So few sites make the known error itself unsure, and five of them are complex ions, which we calculated in salts of our own choice.", "The remaining notes are on the crystal's structure and ground state.", "The crystal lies 29 meV per atom above another structure of this formula, a measured one (COD 1511191) in space group Fdd2."]}, "run_times": {"this_property": ["r²SCAN single point with electric field gradients (6 atoms, 5,280 k-points): 75 s on 4 vCPUs (Intel Xeon).", "r²SCAN single point with electric field gradients on a coarser k-mesh as a check (6 atoms, 2,496 k-points): 71 s on 4 vCPUs (Intel Xeon).", "r²SCAN single point (6 atoms, 1,200 k-points): 51 s on 4 vCPUs (Intel Xeon).", "Together these used 13 vCPU-minutes."]}}